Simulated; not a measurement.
{"formula": "AgGa3As2Se2", "space_group": "P-4m2", "property": "point defect", "of": {"defect": "interstitial H"}, "method": {"name": "HSE06 supercell at one k-point, with the atoms held where r²SCAN left them after a search in PBEsol, and corrected for its size", "program": "VASP 6.6.1, with our DFT code for the band gap and the permittivities, and pydefect 0.10.1 for the correction", "known_error": "Hydrogen's levels were 0.09 eV from measured ones on average in eight semiconductors."}, "notes": ["Only its likeliest places were calculated, so a lower one may have been missed. Only the nearest neighbours are listed, so longer bonds may be left out.", "A shallow level's depth isn't the hybrid's own, since the model takes its mass and permittivity from the study in r²SCAN.", "The remaining notes are on the crystal's structure and ground state.", "r²SCAN puts Cu's and Ag's filled d levels too high, so such a compound's gap is typically 0.6 to 1.1 eV too narrow, and can close."], "caution": "Some of these results are doubtful; see the notes after them.", "structure": {"cell": {"a": 3.992, "c": 11.979}, "sites": [["Ag", "1a", 0, 0, 0], ["Ga", "1d", 0, 0, 0.5], ["Ga", "2f", 0.5, 0.5, 0.2637], ["As", "2g", 0, 0.5, 0.3815], ["Se", "2g", 0, 0.5, 0.855]], "relaxed_in": "r²SCAN", "starting_structure": "a calculated one, made by putting other elements into a structure from the Materials Project or the Crystallography Open Database and relaxing it with the learned potential PET-OMat"}, "values": {"host_band_gap_eV": 0.94, "stable_charges": [1, 0], "transition_levels": [{"charges": "+1/0", "above_valence_band_eV": 0.94, "below_conduction_band_eV": 0.0, "kind": "shallow donor"}]}, "ground_state": {"method": "r²SCAN", "program": "our DFT code", "energy_above_hull_meV_per_atom": 16, "magnetic_order": "none"}, "notes_on_the_results": {"notes": ["Charges from +1 to −1 were calculated, in a supercell of 64 atoms whose images lie 11.3 Å apart. There, at one mean-value k-point, away from Γ, VASP relaxed twelve defect structures with PBEsol, and then, with r²SCAN, the best at each charge that the defect held. A relaxation stops, often at its first step in the second functional, once it is predicted to gain under 4 meV more in the first or 8 meV in the second, and that gain is counted. One that runs out of steps may have up to 50 meV left. The size correction (after Kumagai and Oba) uses a static permittivity of 10.4 to 11.9 by axis, from our DFT code's perturbation theory with r²SCAN. That functional gives this crystal a direct gap of only 0.45 eV, so the permittivity is a rough one, from a coarse k-mesh that avoids the points of high symmetry.", "VASP then ran HSE06 on two of the defect's structures and on the perfect cell, with the atoms held. Those are the states that were stable in r²SCAN or might become so, and the hybrid hasn't tested any other charge. The valence-band top is the perfect cell's highest level, moved by r²SCAN's step from its k-point to the true top, and the gap of 0.9 eV is HSE06's by our DFT code.", "As the Fermi level rises through the gap, the defect's charge goes from +1 to 0. (+1/0) is shallow: no deeper state of its electron was found, and a hydrogen-like model with a calculated band mass of 0.088 free-electron masses binds it by under 0.01 eV. No negative state was found to be stable in the gap (though the crossing (+1/−1) lies only 0.09 eV inside the conduction band).", "Counting from the valence-band top, the study from r²SCAN's energies, in the same gap, has (+1/−1) at 0.92 eV.", "At a charge of +1, it has 1 Se at 1.50 Å, and one Ag atom has moved 0.9 Å away from it."]}, "run_times": {"this_property": ["Our DFT code, r²SCAN single point (8 atoms, 50 k-points): 8 s on 4 vCPUs (AMD EPYC).", "Our DFT code, HSE06 single point with band energies (8 atoms, 147 k-points, bands at 1 k-point): 65 s on 16 vCPUs (AMD EPYC).", "Our DFT code, HSE06 single point (8 atoms, 147 k-points): 44 s on 16 vCPUs (AMD EPYC).", "Our DFT code, r²SCAN single point with band energies (8 atoms, 150 k-points, bands at 4 k-points): 10 s on 4 vCPUs (AMD EPYC).", "Our DFT code, r²SCAN DFPT permittivity and Born charges with their ground state (8 atoms, 50 k-points): 4.7 min on 4 vCPUs (AMD EPYC).", "Our DFT code, r²SCAN DFPT Γ-point phonons with their ground state (8 atoms, 50 k-points): 18 min on 4 vCPUs (AMD EPYC).", "pydefect, finite-size charge corrections, 14 runs: 2 to 4 s each on 4 vCPUs, summing to 39 s.", "Its runs, timed or not, include those on the perfect crystal, and the semilocal search for the defect's structures."]}}